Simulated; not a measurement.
{"formula": "Y4SbTe7", "space_group": "P-4m2", "property": "Mössbauer parameters", "of": {"nucleus": "121Sb"}, "method": {"name": "r²SCAN+rVV10", "program": "dft", "known_error": "In our tests its isomer shifts missed 16 measured ones by 0.5 mm/s on average, and its quadrupole couplings missed 83 measured ones of various elements, three of them Sb's, by 10% in the median."}, "notes": ["The parameters are for atoms at rest. Velocities are for the γ ray of 37.13 keV. The coupling is eQVzz, for the ground level's tabulated quadrupole moment Q of −543 mb (Stone, IAEA, INDC(NDS)-0833, 2021).", "The isomer shift is against InSb, from the density at the nucleus by a straight line that is fitted to the measured shifts of 16 sites. In our tests that line put InSb itself at +0.47 mm/s, and not at zero. How well it ranks similar crystals hasn't been tested.", "Spin–orbit coupling is left out, which can move the gradients at and beside Sb and Te. In our tests it moved some heavy elements' by next to nothing, and Bi's in Bi₂Se₃ by over half."], "structure": {"cell": {"a": 4.38, "c": 17.93}, "sites": [["Y", "2g", 0, 0.5, 0.1377], ["Y", "2g", 0, 0.5, 0.6352], ["Sb", "1a", 0, 0, 0], ["Te", "1b", 0.5, 0.5, 0], ["Te", "1c", 0.5, 0.5, 0.5], ["Te", "1d", 0, 0, 0.5], ["Te", "2g", 0, 0.5, 0.3153], ["Te", "2g", 0, 0.5, 0.8121]], "relaxed_in": "r²SCAN+rVV10", "starting_structure": "a guess, made by putting other elements into another crystal's structure, and relaxing or resizing it with learned potentials"}, "values": {"sites": {"Sb": {"isomer_shift_mm_per_s": -1.96, "quadrupole_coupling_mm_per_s": 17.73, "Vzz_1e21_V_per_m2": -40.4, "asymmetry": 0, "Vzz_axis": "along c"}}}, "ground_state": {"method": "r²SCAN+rVV10", "program": "dft", "energy_above_hull_meV_per_atom": 61, "magnetic_order": "none"}, "notes_on_the_results": {"notes": ["By Löwdin's projections, Sb's valence shell holds 1.74 s and 3.46 p electrons, of which the p orbital along the axis of Vzz holds 1.43 electrons, and the two across it 1.02 each on average. These counts move charge from anions to cations, so they compare only between sites with like neighbours, and to about 0.03 electron. In our tests such counts followed large changes of a gradient, but not always those of about 10%. In a few test crystals an s electron was worth about −19 mm/s of shift, and a p electron +1."]}, "run_times": {"this_property": ["r²SCAN+rVV10 single point with electric field gradients (12 atoms, 576 k-points): 22 s on 16 vCPUs (Intel Xeon).", "r²SCAN+rVV10 single point with electric field gradients (12 atoms, 256 k-points): 25 s on 4 vCPUs (AMD EPYC).", "r²SCAN+rVV10 single point (12 atoms, 256 k-points): 36 s on 4 vCPUs (AMD EPYC).", "Together these used 9.9 vCPU-minutes."]}}